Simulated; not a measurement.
{"formula": "CaZn3O4", "space_group": "Amm2", "property": "effective masses", "method": {"name": "r²SCAN without spin–orbit coupling or phonons, as the bare bands' conductivity masses, averaged over each edge's carriers at 300 K", "program": "The DFT code and BoltzTraP2 26.3.1"}, "notes": ["A carrier's mass is the harmonic mean over directions.", "The distance to the next band is the least at one k-point, among the states within 0.1 eV of the edge.", "Coordinates of k are in the reciprocal axes of the conventional cell.", "The remaining notes are on the crystal's structure and ground state.", "The gap of an oxide of Zn, Cd, In or tetravalent Sn in r²SCAN is often half the real one."], "caution": "Some of these results are doubtful; see the notes after them.", "structure": {"cell": {"a": 3.318, "b": 7.494, "c": 8.043}, "sites": [["Ca", "2a", 0, 0, 0], ["Zn", "2a", 0, 0, 0.3939], ["Zn", "4e", 0.5, 0.202, 0.6757], ["O", "2b", 0.5, 0, 0.2429], ["O", "2b", 0.5, 0, 0.8198], ["O", "4d", 0, 0.2042, 0.5461]], "relaxed_in": "r²SCAN", "starting_structure": "a calculated one from the Alexandria database"}, "values": {"electron_mass_mₑ": 0.27, "electron_masses_by_direction_mₑ": {"along a": 0.26, "along b": 0.27, "along c": 0.27}, "electron_density_of_states_mass_mₑ": 0.26, "effective_density_of_conduction_states_at_300_K_per_cm3": 3.3e+18, "conduction_bottom_at": "Γ", "distance_to_the_next_conduction_band_eV": 3.82, "hole_mass_mₑ": 2.3, "hole_masses_by_direction_mₑ": {"along a": 1.7, "along c": 2.2, "along b": 3.5}, "hole_density_of_states_mass_mₑ": 3.7, "effective_density_of_valence_states_at_300_K_per_cm3": 1.8e+20, "valence_top_at": "near k = (0, 0.25, 0)", "distance_to_the_next_valence_band_eV": 0.0}, "ground_state": {"method": "r²SCAN", "program": "dft", "energy_above_hull_meV_per_atom": 97, "magnetic_order": "none"}, "notes_on_the_results": {"notes": ["The gap of these bands, 1.68 eV, is well under HSE06's with spin–orbit coupling, 2.84, so a light band's mass is probably too light."], "on_the_method": {"known_error": "These bands' gap is far from HSE06's, which our tests don't cover, and a light band's mass can then be off by a factor of two or more."}}, "run_times": {"this_property": ["r²SCAN single point with band energies, 4 runs (8 atoms, 90 k-points): from 6 s (bands at 1 k-point) to 17 s (bands at 255 k-points) on 4 vCPUs (AMD EPYC), summing to 50 s.", "r²SCAN single point with band energies, 2 runs (8 atoms, 90 k-points, bands at 320 k-points): 8 to 9 s each on 16 vCPUs (AMD EPYC).", "BoltzTraP2, band interpolation and Boltzmann transport (8 atoms, 5 bands, 608 irreducible k-points): 7 s on 4 vCPUs (AMD EPYC).", "Together these used 8.3 vCPU-minutes."]}}